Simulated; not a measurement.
{"formula": "Mg3Pt2In", "space_group": "Cmmm", "property": "Bader charges", "method": {"name": "r²SCAN, with Bader's analysis of the density", "program": "our DFT code", "known_error": "In our tests on over 100 crystals, our DFT code's and VASP's mean charges of an element differed by 0.01 e in the median, and by about 0.3 e at most, in perchlorates, where our DFT code's match a calculation with all the electrons."}, "notes": ["A Bader charge is not an oxidation state: in a salt it's usually smaller, and in an alloy it also counts how the atoms share the space.", "Our own script averages the atoms' charges, and gives any maximum of the density on a bond between two like atoms of a non-metal or metalloid to those atoms.", "Electrons between the atoms, as in an electride, count as an atom's unless the density has a maximum there.", "The values leave out spin–orbit coupling."], "structure": {"cell": {"a": 4.264, "b": 12.877, "c": 3.783}, "sites": [["Mg", "2a", 0, 0, 0], ["Mg", "4j", 0, 0.1786, 0.5], ["Pt", "4i", 0, 0.3374, 0], ["In", "2c", 0.5, 0, 0.5]], "relaxed_in": "r²SCAN", "starting_structure": "a calculated one from the Alexandria database"}, "values": {"mean_charges_e": {"Mg": 1.58, "Pt": -2.07, "In": -0.59}, "mean_basin_volumes_Å3": {"Mg": 5.9, "Pt": 30.5, "In": 25.4}}, "ground_state": {"method": "r²SCAN", "program": "our DFT code", "energy_above_hull_meV_per_atom": 117, "magnetic_order": "none"}, "notes_on_the_results": {"notes": ["The remaining notes are on the crystal's structure and ground state.", "Another structure of this formula, one built by analogy with a form of Mg₃Pt₂Al, in space group Fd-3m, lies 81 meV per atom below the crystal."]}, "run_times": {"this_property": ["Our DFT code, r²SCAN single point with Bader charges (6 atoms, 864 k-points): 38 s on 4 vCPUs (Intel Xeon)."]}}